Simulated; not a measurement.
{"film": "amorphous In–Ga–Zn oxide (In:Ga:Zn = 2:3:1)", "defect": "an oxygen vacancy", "method": "Plane-wave PAW DFT in VASP 6.6.1, with the potentials In_d, Ga_d_GW, Zn, O and H, at 450 eV, in a periodic amorphous cell of about 72 metal atoms, made self-consistent at the one k-point (¼, ¼, ¼). Each run begins with a rough one in PBEsol, which in a charged cell gives a BRMIX warning, as it starts from neutral atoms. Every run is a single point at a structure that r²SCAN relaxed in our DFT code, in a cell that a learned potential had quenched. A defect's structure is a minimum from a search about one site. It needn't be the lowest there, nor its charge the stable one. The cell has one defect for about 100 O, and a uniform background cancels any charge. Its O are matched to the perfect film's by the least movement, which also names any vacant site, and a distance from the defect is from the nearest of that site and its H. r²SCAN and LAK are meta-GGAs, and HSE06 is a screened hybrid. A quadrupole coupling, as NMR sees it, is C_Q = eQV_zz/h, where V_zz is the largest principal value in size of the electric field gradient at the nucleus, with the atoms at rest and no spin. η is that tensor's asymmetry, from 0 to 1, and near 1 the sign of C_Q means little. Q is 2.85783 for ²H, −25.58 for ¹⁷O, 772 for ¹¹⁵In, 107 for ⁷¹Ga and 122 for ⁶⁷Zn, in mb (Pyykkö, Mol. Phys. 116, 1328, 2018), the last good to 8%. The cores are frozen, so their polarisation is left out. The atoms described are any H, any hydroxyl's O, the nearest metal to any H on metal and, where electrons are trapped, the nearby metal or pair of metals whose spheres gain most s electrons in r²SCAN. Beside an H, those must also match the metals that hold the electrons in our DFT code. If that leaves no O or no metal, the most changed one is added, which is that within 4 Å whose 1s level the defect moves most, up or down. In, Ga and Zn count as bonded to O within 2.65, 2.35 and 2.5 Å, and to H within 2.45, 2.2 and 2.25, and H to O within 1.3.", "film's_making": "The film is modelled by 8 cubic, periodic and stoichiometric cells of 174 atoms, with no surface and no hydrogen of their own. A learned potential cooled each from a melt, at 10 K/ps from 1,900 to 700 K, at no pressure. r²SCAN relaxed the cells to zero pressure, though a cube keeps a shear stress of about 1 GPa, and aged them: it put a vacancy (neutral, and +2) or a proton at each O, or a hydride beside each metal atom, relaxed, undid that and relaxed again, and kept any form that was over 0.04 eV lower with no O–O or metal–metal bond. A wider search can still find lower ones. A sputtered or ALD film isn't made so, and its structure may differ.", "known_errors": "Against PySCF's r²SCAN with all electrons in 11 small molecules, the gradients at In, Ga and Zn were on average 10 to 12% too small with the usual potentials, and 2 to 4% with semicore ones, which free the next s and p shells. With either they were about 4% too small at O, and 3% too large at H. In four cells of amorphous InGaZnO₄, semicore potentials raised In's by 10%, Ga's by 9% and Zn's by 4%. No value here is corrected for that. In five defects' cells with the usual potentials, a cutoff of 600 eV or four k-points moved an element's in r²SCAN by under 1% on average. No larger cell was tried, and no second code has repeated a film.", "lab_check": "Against seven measured couplings of Zn, Ga and O in crystalline oxides and hydroxides, r²SCAN's median miss was 20%, which misses our bar of 15%, LAK's 20% and HSE06's 18%. r²SCAN's were 20 to 26% too small at three Ga, 43% at the one Zn, and up to 17% too large at three O. With semicore potentials, which we tried afterwards, its median miss was 18%. We found none at In or H, or in a film.", "series": "Quadrupole couplings: oxygen vacancies in amorphous In–Ga–Zn oxide (In:Ga:Zn = 2:3:1)", "cell": {"name": "cell 1, site 167", "atoms_with_no_defect": "In24 Ga36 Zn12 O102", "side_Å": 13.03, "film's_density_g/cm³": 5.81}, "charge": "+2", "metals_about_the_vacant_site_in_the_perfect_film": "InGa2Zn", "atoms_within_4_Å_of_the_defect_or_described_below,_by_their_numbers_in_this_cell,_xyz_in_Å": "the vacant site: 0.00 0.00 0.00; O 159: -1.45 -0.18 1.09; Ga 46: -0.83 1.57 0.68; O 114: -0.35 -1.41 -1.44; O 100: 0.21 1.93 -0.86; Ga 56: -1.88 -1.14 -0.44; Zn 70: 1.05 -2.01 0.04; In 3: 1.99 0.93 -1.52; O 139: 2.43 -1.02 -0.75; O 171: 0.39 2.08 1.94; Ga 49: 2.01 1.12 1.96; O 73: 1.89 -0.61 2.53; O 83: 0.26 -2.76 1.70; O 161: 2.92 1.44 0.37; O 120: -2.44 2.35 0.40; Ga 34: 0.41 -1.27 -3.19; Zn 68: 0.08 -1.35 3.29; O 129: -3.46 -0.23 -0.84; O 112: 1.28 0.29 -3.43; O 145: -2.33 -2.93 -0.26; Ga 54: 0.32 3.79 -0.98", "nuclei": [{"nucleus": "¹⁷O of atom 159", "is": "the most changed O within 4 Å", "neighbours_(and_how_many_O_each_metal_has)": "Ga at 1.85 Å (4 O), Ga at 1.91 Å (4 O), In at 2.29 Å (5 O)", "from_the_defect_Å": 1.82, "in_the_perfect_film": "Ga at 2.01 Å (5 O), In at 2.04 Å (5 O), Ga at 2.08 Å (5 O), Ga at 2.18 Å (5 O)", "moved_from_there_Å": 0.89, "in_the_perfect_film_in_r²SCAN": {"C_Q_MHz": -2.59, "η": 0.81}, "C_Q_MHz": {"r²SCAN": 4.98, "LAK": 4.74, "HSE06": 5.13}, "η": {"r²SCAN": 0.07, "LAK": 0.07, "HSE06": 0.06}}, {"nucleus": "⁷¹Ga of atom 56", "is": "the most changed metal within 4 Å", "neighbours": "O at 1.85, 1.86, 1.86 and 1.86 Å; nearest metal Zn at 2.99 Å", "from_the_defect_Å": 2.24, "in_the_perfect_film": "O at 1.88, 1.89, 1.94, 1.95 and 2.08 Å; nearest metal Ga at 2.94 Å", "moved_from_there_Å": 0.29, "in_the_perfect_film_in_r²SCAN": {"C_Q_MHz": 16.2, "η": 0.45}, "C_Q_MHz": {"r²SCAN": 16.6, "LAK": 16.6, "HSE06": 17.2}, "η": {"r²SCAN": 0.72, "LAK": 0.72, "HSE06": 0.72}}], "other_atoms_within_4_Å": {"columns": "the atom (and its neighbours), its distance from the defect in Å, C_Q in MHz in the perfect film in r²SCAN, the same here in r²SCAN, LAK and HSE06, and η here in r²SCAN", "rows": ["Ga 46 (4 O, was 5 O) 1.90 -17.0 -21.5 -21.3 -22.1 0.71", "O 114 (Ga2Zn) 2.05 4.23 4.82 4.62 4.96 0.94", "O 100 (InGa2) 2.12 5.00 6.27 5.89 6.45 0.16", "Zn 70 (4 O) 2.27 -26.3 -31.1 -31.5 -32.5 0.27", "In 3 (5 O, was 6 O) 2.67 106 -143 -140 -150 0.82", "O 139 (InGaZn) 2.74 5.03 5.95 5.61 6.15 0.42", "O 171 (Ga3) 2.87 5.88 5.63 5.36 5.75 0.28", "Ga 49 (4 O) 3.02 14.6 15.1 15.2 15.7 0.94", "O 73 (Ga2Zn, was Ga2Zn2) 3.21 3.67 6.10 5.83 6.25 0.27", "O 83 (GaZn3) 3.26 -2.12 -1.66 -1.60 -1.76 0.28", "O 161 (InGa2) 3.28 5.74 5.80 5.39 6.04 0.74", "O 120 (Ga2Zn) 3.41 4.69 4.63 4.19 4.85 0.84", "Ga 34 (4 O) 3.46 16.2 -11.2 -11.1 -11.7 0.36", "Zn 68 (5 O) 3.56 17.8 25.2 26.0 25.3 0.35", "O 129 (Ga3) 3.57 5.14 5.29 4.91 5.52 0.77", "O 112 (In2GaZn, was InGaZn) 3.67 3.81 4.12 3.78 4.33 0.10", "O 145 (InGaZn2) 3.75 4.28 2.65 2.52 -2.77 0.98", "Ga 54 (4 O) 3.93 19.0 13.7 13.7 14.2 0.44"]}, "run_times": ["r²SCAN ground state, with core levels and field gradients, in VASP, 2 runs (173 to 174 atoms): 530 to 830 s each on 16 vCPUs (AMD EPYC).", "LAK ground state, with core levels and field gradients, in VASP (173 atoms): 885 s on 16 vCPUs (Intel Xeon).", "HSE06 ground state, with core levels and field gradients, in VASP (173 atoms): 3,855 s on 16 vCPUs (AMD EPYC)."]}